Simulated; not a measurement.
{"formula": "CsRbV2Cl8", "space_group": "R-3", "property": "band gap", "method": {"name": "HSE06, without phonons or spin–orbit coupling", "program": "dft", "known_error": "In our tests on 44 magnetic insulators of 3d metals, HSE06 missed the measured gap, mostly an edge of absorption, by 0.7 eV on average, and was usually too wide."}, "notes": ["The least direct gap is taken within one spin.", "Excitations within a partly filled d shell can absorb light far below this gap.", "Coordinates of k are in the reciprocal axes of the conventional cell.", "The remaining notes are on the crystal's structure and ground state.", "r²SCAN+U+rVV10 can choose the wrong magnetic order, or give one to a crystal that really has none."], "caution": "The crystal's structure or ground state is in some doubt; see the notes after the results.", "values": {"band_gap_eV": 3.59, "gap_type": "indirect, but nearly direct", "valence_top_at": "zone-boundary point k = (0, 0.5, 1)", "conduction_bottom_at": "zone-boundary point k = (0, 0, 1.5)", "least_direct_gap_eV": 3.61, "least_direct_gap_at": "zone-boundary point k = (0, 0.5, 1)", "sizes_of_the_largest_moments_within_atomic_spheres_μB": {"V": 1.66}}, "structure": {"cell": {"a": 6.861, "c": 27.826}, "sites": [["Cs", "3a", 0, 0, 0], ["Rb", "3b", 0, 0, 0.5], ["V", "6c", 0, 0, 0.2575], ["Cl", "6c", 0, 0, 0.3379], ["Cl", "18f", -0.0031, 0.4036, 0.4363]], "relaxed_in": "r²SCAN+U+rVV10 (U = 1 eV on V)", "starting_structure": "a calculated one from the Alexandria database"}, "ground_state": {"method": "r²SCAN+U+rVV10", "program": "dft", "energy_above_hull_meV_per_atom": 96, "band_gap_eV": 2.3, "magnetic_order": "ferromagnetic", "kind_of_order_is_decided_in_this_method": false}, "notes_on_the_results": {"notes": ["Both edges belong to the majority spin.", "The remaining notes are on the crystal's structure and ground state.", "The magnetic order is undecided, since the lowest states are too close to rank with confidence.", "The gap depends on the order: in r²SCAN+U+rVV10 and on the same k-points, another state, with opposed spins and no net moment, has a gap that is 0.12 eV wider."]}, "run_times": {"this_property": ["HSE06 single point with band energies (12 atoms, 25 k-points, bands at 5 k-points, spin-polarised): 37 s on 16 vCPUs (Intel Xeon)."]}}